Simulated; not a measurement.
{"film": "amorphous In–Zn oxide (In:Zn = 1:2)", "defect": "one added Cl", "series": "Added Cl atoms in amorphous In–Zn oxide (In:Zn = 1:2), from site to site", "method": "Plane-wave PAW DFT in our DFT code, at the one k-point (¼, ¼, ¼) and at the film's own fixed lattice. r²SCAN found the structures, with the middle of a smooth cutoff at 330 eV in the searches and then at 540 eV. HSE06, DD-PBE0 and HISS are single points at those structures, at 510 eV. DD-PBE0 has 1/ε∞ = 0.249 of exact exchange, by the film's calculated ε∞, and HISS is a double range-separated hybrid. An even number of electrons was relaxed without spin, and then tested for a lower magnetic state in r²SCAN, but not in the hybrids. \"HSE06, relaxed\" is no single point, but has each structure converged again in HSE06. At each charge DFT relaxed starting structures about the site. Where a first round of those gave a form of the wanted sort, with an even number of electrons, a learned potential proposed more. The lowest form of that sort was taken, which needn't be the lowest in the cell. Where hops were searched, it then settled, step by step, into any lower minimum that it reaches with its charge kept, either over less than 0.2 eV or, if that minimum is no hop away, by a way no higher than its lowest hop. The film wasn't annealed about it. Only the ion Cl⁻ was searched, between the film's atoms or in the place of an O that it pushes out. The first starts lay within about 3.5 Å of the chosen O, and were followed wherever they relaxed to. A formation energy has the Fermi level at the same method's conduction edge, counts Cl from ½Cl₂ at rest, and has Kumagai and Oba's correction for a charge's images. The edges are from a 2×2×2 mesh through Γ. Electrons that spread over more than a quarter of the atoms are the band's, and give no value. Atoms' charges and spins, lengths and harmonic wavenumbers are r²SCAN's, the last with all but the defect's own atoms held. A free energy adds the ideal gases, those atoms' modes and an O₂'s spin states, less the chosen O's three modes for each O of the film that those atoms include or replace, and no other change in the film's vibrations or edges. To see whether the glass itself had relaxed, each of r²SCAN's forms was undone and relaxed, which can miss a gain. A form one hop away wasn't, and may include one. It's the end of a hop that was recorded, and others may end lower. In, Ga and Zn count as bonded to O, F or N within 2.65, 2.35 and 2.5 Å, and to Cl within 0.35 more. Two anions are bonded within 2.1 Å, or 2.3 with Cl. A metal's count of O leaves out an added O₂. Its bond to O is broken or made if it passes that length by 0.15 Å on both sides. Coordinates are in Å from the middle of the defect's anions, or from the O that has most of a lone hole, as are a form's distances to the chosen site and to other forms. The film's change leaves out any atom that is added or taken out, with its bonds.", "film's_making": "The film is modelled by 7 cubic, periodic and stoichiometric cells of 156 atoms, with no surface and no hydrogen of their own. A learned potential cooled each from a melt, at 10 K/ps from 1,900 to 700 K, at no pressure. 1 more of this film's cells was dropped for beginning to crystallise. r²SCAN relaxed the cells to zero pressure, though a cube keeps a shear stress of about 1 GPa, and aged them: it put a vacancy (neutral, and +2) or a proton at each O, or a hydride beside each metal atom, relaxed, undid that and relaxed again, and kept any form that was over 0.04 eV lower with no O–O or metal–metal bond. A wider search can still find lower ones. A sputtered or ALD film isn't made so, and its structure may differ.", "known_errors": "At 30 sites of ten such defects in three compositions, r²SCAN's search was repeated with up to twice the starts and other random shakes. Of their 55 forms, 51 kept their energy within 0.05 eV. The other four differed by 0.3 to 0.5 eV (20 to 35% of r²SCAN's mean gap), two each way, so a search can miss a lower form. In cells four times as large, relaxed again in r²SCAN at the lower cutoff and with no new search, 55 formation energies moved by 0.13 eV, and 39 levels by 0.12 (root mean squares; both about 9% of that gap). Those of charged added O, of two holes and of two trapped electrons moved by up to 0.5. At the same structures, 16 r²SCAN levels differed in VASP by 0.04 eV, and 47 formation energies by 0.08 (root mean squares; 3 and 6% of that gap).", "lab_check": "No energy or level of this defect in an amorphous film was compared with a measurement, so those and their trends with composition are unchecked. In crystals, the enthalpies of making ZnCl₂, GaCl₃ and InCl₃ from their metals' oxides and Cl₂, with O₂ given off, were compared with measured ones, at 298 K and with r²SCAN's harmonic modes. HSE06's were 0.06 eV off for each Cl (a root mean square; 25% of these small enthalpies), within our bar of 0.2 eV, r²SCAN's 28%, DD-PBE0's 24% and HISS's 9%. HSE06's changes between metals were off by 12% of the measured changes, within our bar of 50%. None has dispersion, which would lower these open crystals, so errors may cancel there. HSE06's gap of amorphous InGaZnO₄ is 21% under measured ones, and DD-PBE0's and HISS's are 8 to 9% over.", "cell": {"atoms": "In24 Zn48 O84", "side_Å": 12.44, "film's_density_g/cm³": 6.17}, "site": "cell 3, site 97, an O that was chosen at random, apart from its cell's others", "cell's_gap_eV": {"r²SCAN": 0.9, "HSE06": 1.99, "DD-PBE0": 2.67, "HISS": 2.89, "HSE06, relaxed": 2.07}, "calculated_static_permittivity_in_the_correction": 14.1, "charges": [{"charge": "−1", "starting_structures": "45", "it_is": "a chloride ion", "its_anions": [{"atom": "Cl", "its_metals_(and_how_many_O_each_has)": "Zn at 2.47 Å (3 O), Zn at 2.50 Å (4 O), Zn at 2.61 Å (4 O), In at 2.65 Å (5 O)", "Bader_charge_e": -0.66}], "from_the_chosen_site_Å": 2.6, "film's_change": {"furthest_move": "O by 1.06 Å", "move_over_0.5_Å": "2 O", "bonds_broken": "1 In–O and 1 Zn–O", "bonds_made": "1 Zn–O"}, "atoms_within_3.5_Å_xyz": "Cl 0.00 0.00 0.00; Zn -1.28 1.83 -1.04; Zn 1.97 0.74 1.35; Zn 1.20 -2.31 -0.25; In -1.96 -1.02 1.46; O 0.01 -2.48 1.29; O 2.27 1.54 -0.68; O -2.18 1.11 1.50; Zn 1.41 0.76 -2.40; O 2.00 -1.18 -1.82; O -0.60 3.23 0.13; O 0.11 2.38 -2.37; O -2.55 0.82 -2.04; O -2.88 -1.80 -0.31", "its_own_atoms'_wavenumbers_cm⁻¹": [250, 232, 146], "formation_energy_eV": {"r²SCAN": -1.1, "HSE06": -1.01, "DD-PBE0": -1.33, "HISS": -1.65, "HSE06, relaxed": -1.04}, "of_which_the_images'_correction_in_r²SCAN_eV": 0.1, "to_add_for_a_free_energy_eV": {"against": "1 bar of Cl₂", "100 °C": 0.35}}], "note_on_the_runs": "A run of rough relaxations has up to four, with the time of all and the steps of the longest.", "run_times": ["rough r²SCAN relaxations of a search, in our DFT code, 13 runs (156 to 157 atoms): 49 to 916 s each on 4 vCPUs (AMD EPYC, Intel Xeon).", "relaxations with a learned potential, and not DFT (157 atoms): 5 s on one shared H100.", "r²SCAN relaxation and single point, in our DFT code, 2 runs (156 to 157 atoms): 125 to 150 s each on 8 vCPUs (AMD EPYC).", "single points in HSE06, DD-PBE0, HISS, with the search for lower states, in our DFT code (157 atoms): 47 s on one H100.", "HSE06 relaxation and single point, in our DFT code (157 atoms): 25 s on one H100.", "r²SCAN force constants by finite differences, in our DFT code, 2 runs (156 to 157 atoms): 190 to 379 s each on 8 vCPUs (AMD EPYC, Intel Xeon).", "the molecule Cl₂ in each method, with its modes, in our DFT code (2 atoms): 147 s on 8 vCPUs (AMD EPYC).", "rough r²SCAN relaxations of a search, in our DFT code (156 atoms): 36 s on 8 vCPUs (AMD EPYC).", "single points in HSE06, DD-PBE0, HISS, with the search for lower states, in our DFT code (156 atoms): 35 s on one H200.", "HSE06 relaxation and single point, in our DFT code (156 atoms): 18 s on one H200.", "single points in r²SCAN, HSE06, DD-PBE0, HISS, with the search for lower states, in our DFT code (156 atoms): 93 s on one H200.", "single points in HSE06, with the search for lower states, in our DFT code (156 atoms): 37 s on one H200."]}